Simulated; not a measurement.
{"formula": "Ni2NbAl", "space_group": "Fm-3m", "property": "relaxed structure and ground state", "method": {"name": "LDA", "program": "dft", "in_general": "The crystal is relaxed with density functional theory in a plane-wave PAW code, using LDA, the local density approximation, with spin. DFT starts from a learned potential's guess (PET-MAD or PET-OMat) where that lies near the starting structure, and from the starting structure too where the guess goes far. A few collinear magnetic orders are tried wherever a moment survives, and the relaxation keeps the starting symmetry unless such an order lowers it. All this is at 0 K, for perfectly ordered crystals, without zero-point energy, spin–orbit coupling, a Hubbard U or long-range dispersion forces.", "caveats": ["Its PAW files were made for PBE, and in tests two programs' LDA formation energies typically differed by 0.01 eV per atom, and by 0.02 in oxides."]}, "structure": {"cell": {"a": 5.874}, "sites": [["Ni", "8c", 0.25, 0.25, 0.25], ["Nb", "4a", 0, 0, 0], ["Al", "4b", 0.5, 0.5, 0.5]], "relaxed_in": "LDA", "starting_structure": "a calculated one from the Materials Project", "before_relaxation": {"space_group": "Fm-3m", "cell": {"a": 5.961}, "sites": [["Ni", "8c", 0.25, 0.25, 0.25], ["Nb", "4a", 0, 0, 0], ["Al", "4b", 0.5, 0.5, 0.5]]}}, "values": {"volume_Å3_per_atom": 12.67, "density_g_per_cm3": 7.77, "formation_energy_eV_per_atom": -0.465, "band_gap_eV": 0.0, "magnetic_order": "none"}, "notes_on_the_results": {"notes": ["Relaxed Ni₂NbAl: space group Fm-3m, 4 atoms in the primitive cell, 12.67 Å³ per atom, 7.77 g/cm³", "Neighbours: Ni has 4 Nb at 2.54 Å, 4 Al at 2.54 Å and 6 Ni at 2.94 Å. Nb has 8 Ni at 2.54 Å and 6 Al at 2.94 Å. Al has 8 Ni at 2.54 Å and 6 Nb at 2.94 Å.", "Formation energy: −0.465 eV per atom, from ferromagnetic fcc Ni (space group Fm-3m), bcc Nb (space group Im-3m) and fcc Al (space group Fm-3m).", "Magnetism: no moments. No lower state came from starting with parallel or opposed spins.", "Band gap (LDA): none, so it is a metal. The density of states at the Fermi level, averaged over about 0.1 eV, is 0.55 per eV per atom."]}, "run_times": {"this_calculation": ["LDA single point, 10 runs: from 4 s (4 atoms, 6×6×6 k-mesh, spin-polarised) to 8 s (8 atoms, 432 k-points, spin-polarised, light settings) on 4 vCPUs (AMD EPYC), summing to 49 s.", "LDA relaxation, 2 runs (4 atoms, 4 steps): 4 s (9×9×9 k-mesh) and 8 s (16×16×16 k-mesh) on 4 vCPUs (AMD EPYC).", "LDA single point with band energies (4 atoms, 1,024 k-points, bands at 145 k-points): 5 s on 4 vCPUs (AMD EPYC).", "Together these used 4.4 vCPU-minutes."]}}